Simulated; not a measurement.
{"formula": "MoRuSi", "space_group": "Pnma", "property": "Mössbauer parameters", "of": {"nucleus": "99Ru"}, "method": {"name": "r²SCAN", "program": "dft", "known_error": "In our tests its isomer shifts missed 11 measured ones by 0.06 mm/s on average, of a range of 1.9."}, "notes": ["The parameters are for atoms at rest. Velocities are for the γ ray of 89.4 keV. The coupling is eQVzz, for the excited level's tabulated quadrupole moment Q of +231 mb (Stone, IAEA, INDC(NDS)-0833, 2021).", "The isomer shift is against Ru metal, from the density at the nucleus by a straight line that is fitted to the measured shifts of 11 sites. Four of those are complex ions, which we calculated in salts of our own choice. We haven't compared this nucleus's calculated couplings with measured ones."], "values": {"sites": {"Ru": {"isomer_shift_mm_per_s": -0.19, "quadrupole_coupling_mm_per_s": 0.12, "Vzz_1e21_V_per_m2": 1.61, "asymmetry": 0.65, "Vzz_axis": "at 54° to its shortest bond (to Si)"}}}, "structure": {"cell": {"a": 6.242, "b": 3.758, "c": 7.127}, "sites": [["Mo", "4c", 0.0228, 0.25, 0.1751], ["Ru", "4c", 0.1479, 0.25, 0.561], ["Si", "4c", 0.2682, 0.25, 0.8764]], "relaxed_in": "r²SCAN", "starting_structure": "a calculated one from the Alexandria database"}, "ground_state": {"method": "r²SCAN", "program": "dft", "energy_above_hull_meV_per_atom": 55, "magnetic_order": "none"}, "notes_on_the_results": {"notes": ["By Löwdin's projections, Ru's d orbitals hold 7.45 electrons, and dxy + dx²−y² − (dxz + dyz)/2 − dz² is +0.06, with z along the axis of Vzz. These counts move charge from anions to cations, so they compare only between sites with like neighbours, and to about 0.03 electron. A positive imbalance makes Vzz more positive, but uneven p orbitals, which aren't counted, often outweigh it."]}, "run_times": {"this_property": ["r²SCAN single point with electric field gradients (12 atoms, 1,120 k-points): 12 s on 16 vCPUs (AMD EPYC).", "r²SCAN single point with electric field gradients (12 atoms, 540 k-points): 21 s on 4 vCPUs (AMD EPYC).", "r²SCAN single point (12 atoms, 540 k-points): 36 s on 4 vCPUs (AMD EPYC).", "Together these used 7.0 vCPU-minutes."]}}